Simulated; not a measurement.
{"formula": "BaLa2ZnO5", "space_group": "I4/mcm", "property": "surface energy and band edges", "of": {"face": "(1 0 2)", "termination": "La, with O at 0.23 Å beneath it as cut"}, "method": {"name": "r²SCAN on a slab, with HSE06 for the band edges that are marked so", "program": "dft", "known_error": "In our tests on ten faces, ionisation energies were on average 0.4 eV off in HSE06 and 0.8 in r²SCAN, and up to 1.1 and 1.7 too low (MgO), and seven faces' affinities 0.3 and 0.4 eV off on average, and up to 0.9 and 1.2; the surface energy is untested."}, "notes": ["The band edges are the crystal's own, and leave out the face's states in the gap.", "The cut breaks 12.9 La–O (2.35 to 2.71 Å), 9.6 Ba–O (2.90 to 2.97 Å) and 3.2 Zn–O (1.95 Å) bonds per nm², for the two new faces together.", "The slab is bare and stoichiometric. A learned potential (PET-OMat) chose its cut and starting positions, from which r²SCAN relaxed it, with its middle held. A reconstruction may have been missed.", "The remaining notes are on the crystal's structure and ground state.", "The gap in r²SCAN is typically 20 to 30% too narrow, by our tests."], "caution": "Some of these results are doubtful; see the notes after them.", "structure": {"cell": {"a": 6.905, "c": 11.588}, "sites": [["Ba", "4a", 0, 0, 0.25], ["La", "8h", 0.1747, 0.6747, 0], ["Zn", "4b", 0, 0.5, 0.25], ["O", "4c", 0, 0, 0], ["O", "16l", 0.1452, 0.6452, 0.3661]], "relaxed_in": "r²SCAN", "starting_structure": "a measured one from the Crystallography Open Database", "slab": {"atoms": 144, "thickness_A": 17.8, "surface_cell": {"a": 6.9, "b": 18.03, "gamma": 90.0}}}, "values": {"surface_energy_J_per_m2": 0.98, "ionisation_energy_eV": 4.1, "electron_affinity_eV": 0.51, "ionisation_energy_hse06_eV": 4.75, "electron_affinity_hse06_eV": 0.09, "gap_at_face_eV": 3.26, "empty_surface_states_below_conduction_bottom_eV": 0.33, "tensile_surface_stress_averaged_over_directions_N_per_m": 0.4, "outer_atoms_move_out_from_slab_middle_A": {"La": -0.08}}, "ground_state": {"method": "r²SCAN", "program": "dft", "energy_above_hull_meV_per_atom": 0, "magnetic_order": "none"}, "notes_on_the_results": {"notes": ["The lowest of the face's empty states lies only 0.84 eV under the vacuum level, and so may reach well outside the face.", "The surface stress isn't converged with thickness: a thinner slab gives 0.2 N/m."]}, "run_times": {"this_property": ["The learned potential PET-OMat, first guess at the structure, which DFT may not use (18 atoms): 9 s on 4 vCPUs (AMD EPYC).", "The learned potential PET-OMat, screening and relaxations of candidate slabs, 3 runs (at most 128 atoms): from 80 s (1 face) to 7.1 min (12 faces) on 16 vCPUs (AMD EPYC), summing to 10 min.", "r²SCAN relaxation in a fixed cell, 2 runs (cell with vacuum): 2.6 min (54 atoms, 6 k-points, 7 steps) and 3.6 min (90 atoms, 3 k-points, 5 steps) on 4 vCPUs (Intel Xeon).", "r²SCAN relaxation in a fixed cell, 5 runs (cell with vacuum): from 46 s (72 atoms, 6 k-points, 7 steps) to 2.6 min (108 atoms, 6 k-points, 6 steps) on 16 vCPUs (AMD EPYC), summing to 8.9 min.", "r²SCAN relaxation in a fixed cell (72 atoms, 6 k-points, cell with vacuum, 7 steps): 5 s on one H100 GPU.", "r²SCAN single point, 4 runs: from 14 s (18 atoms, 63 k-points) to 2.7 min (90 atoms, 6 k-points, cell with vacuum) on 4 vCPUs, summing to 3.6 min.", "r²SCAN single point, 9 runs (cell with vacuum): from 20 s (72 atoms, 2 k-points) to 99 s (144 atoms, 6 k-points) on 16 vCPUs (AMD EPYC), summing to 6.6 min.", "r²SCAN single point, 2 runs (72 atoms, 6 k-points, cell with vacuum): 4 s each on one H100 GPU.", "r²SCAN single point with band energies, 4 runs (cell with vacuum): from 1.9 min (108 atoms, 6 k-points, bands at 17 k-points) to 3.5 min (144 atoms, 6 k-points, bands at 10 k-points) on 16 vCPUs (AMD EPYC), summing to 11 min.", "r²SCAN single point with band energies, 2 runs (18 atoms, bands at 1 k-point): 7 s (3×3×3 k-mesh) and 8 s (16 k-points) on 4 vCPUs (AMD EPYC).", "HSE06 single point with band energies (18 atoms, 16 k-points, bands at 1 k-point): 16 s on 16 vCPUs (AMD EPYC).", "HSE06 single point, 3 runs (2 k-points, cell with vacuum): from 24 min (72 atoms) to 70 min (90 atoms) on 32 vCPUs (AMD EPYC), summing to 2.0 h.", "HSE06 single point (54 atoms, 4 k-points, cell with vacuum): 1.8 h on 16 vCPUs (AMD EPYC).", "Together these used 102 vCPU-hours and 13 s of an H100.", "These runs were for 4 cuts of its faces together."]}}